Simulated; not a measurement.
{"formula": "AgRhS2", "space_group": "P2_1/m", "property": "refractive index and optical absorption", "method": {"name": "r²SCAN by independent particles, moved to HSE06's gap, without excitons, local fields, phonons or spin–orbit coupling", "program": "dft", "known_error": "In our tests on 54 crystals with direct gaps over 1.2 eV, it missed the refractive index measured below the gap by 3% on average, while Abbe numbers were about a quarter too high, and absorption near the edge was often only half the measured."}, "notes": ["The onsets share the error of HSE06's gap. In our tests on 13 compounds of Ru, Rh or Os without moments, to which it gave under 2.3 eV, HSE06's gap was always wider than the measured one, by 0.35 eV on average.", "Coordinates of k are in the reciprocal axes of the conventional cell.", "The remaining notes are on the crystal's structure and ground state.", "r²SCAN puts Cu's and Ag's filled d levels too high, so such a compound's gap is typically 0.6 to 1.1 eV too narrow, and can close."], "caution": "Some of these results are doubtful; see the notes after them.", "values": {"refractive_index_at_long_wavelengths": 3.24, "electronic_permittivity": 10.5, "refractive_index_at_589_nm": 4.2, "refractive_index_at_589_nm_by_polarisation": {"along b": 4.07, "at 3° from a": 4.13, "nearly perpendicular to the ab plane": 4.42}, "birefringence_at_long_wavelengths": 0.02, "birefringence_at_589_nm": 0.356, "abbe_number": null, "onset_of_direct_absorption_at_1_per_μm_eV": 1.96, "onset_above_band_gap_eV": 0.31, "onset_of_direct_absorption_at_10_per_μm_eV": 2.13, "direct_absorption_at_589_nm_per_μm": 9.3, "efficiency_of_an_ideal_solar_cell_0.5_μm_thick_by_direct_absorption_percent": 19.0}, "structure": {"cell": {"a": 6.127, "b": 3.534, "c": 7.43, "beta": 105.97}, "sites": [["Ag", "2e", 0.2211, 0.25, 0.001], ["Rh", "2e", 0.7501, 0.25, 0.4971], ["S", "2e", 0.1362, 0.25, 0.6691], ["S", "2e", 0.3576, 0.25, 0.333]], "relaxed_in": "r²SCAN", "starting_structure": "a calculated one from the Open Quantum Materials Database"}, "ground_state": {"method": "r²SCAN", "program": "dft", "energy_above_hull_meV_per_atom": 0, "magnetic_order": "none"}, "notes_on_the_results": {"notes": ["Every transition is moved up by 0.79 eV, which makes the least direct gap 1.96 eV, as in HSE06. The band gap in HSE06 is 1.64 eV, and without phonons nothing is absorbed between the two.", "The transition across r²SCAN's least direct gap, at a point near k = (0.28, 0.28, −0.41), is allowed: its Kane energy 2|p|²/m is 1.03 eV, as a mean over polarisations.", "The polarisations' onsets lie close together: their spread, from where one reaches 1 per μm to where all do, is 0.02 eV.", "Up to 9 eV, the mean ε₂, smoothed, has a peak of 14 at 3.6 eV.", "Light of 589 nm lies above the direct gap, so the index there is the real part of a complex one, which we haven't tested and which can change fast with the wavelength. The mean index rises by 0.0243 from 656 to 486 nm, for an Abbe number of 131.7, which doesn't count, since the crystal absorbs at or near those wavelengths.", "Sunlight (AM1.5G) offers 24.3 mA/cm² above the band gap of 1.64 eV, of which a film 500 nm thick on a mirror, with no reflection at its front, absorbs 15.5 by direct transitions. With only the radiative loss of a perfect absorber with that gap, a film's efficiency would be 19.0%. With so indirect a gap a real film also absorbs with a phonon's help, as silicon does, and could be far more efficient."]}, "run_times": {"this_property": ["HSE06 single point with band energies (8 atoms, 120 k-points, bands at 7 k-points): 42 s on 16 vCPUs (AMD EPYC).", "r²SCAN single point with independent-particle optics, 2 runs (8 atoms, 120 k-points): 17 s (1 k-point for the optics, 22 empty bands) and 4.9 min (41 empty bands) on 4 vCPUs (AMD EPYC).", "Together these used 32 vCPU-minutes."]}}